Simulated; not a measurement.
{"formula": "Ru9Zn7Sb8", "space_group": "Fm-3m", "property": "dilute substitutional solute", "of": {"solute": "Ge"}, "method": {"name": "r²SCAN supercell, relaxed in a fixed cell and corrected for its strain", "program": "dft", "known_error": "In pure non-magnetic metals, plain r²SCAN missed 22 measured heats of solution by 0.13 eV on average and up to 0.5, 32 changes of volume by 0.6 Å³ and up to 3.8, with transition metals' the worst, and 18 bindings with a vacancy by 0.07 eV and up to 0.2, and all three heats at saturation were 0.3 to 0.7 eV too high; no compound was checked."}, "notes": ["One atom of Ge took the place of one of Zn or Sb or Ru in a supercell of 96 atoms that repeats every 11.9 Å, and the atoms were relaxed in the fixed cell. Each of six unlike sites was calculated.", "An element's sites are numbered in the order in which the structure lists them.", "The values leave out spin–orbit coupling."], "values": {"replaces": "Zn", "site": ["Zn", "4b", 0.5, 0.5, 0.5], "heat_of_solution_from_its_element_eV": -0.81, "chemical_potential_of_the_replaced_atom_for_that_heat_from_its_element_eV": -0.28, "heat_of_solution_at_saturation_eV": -0.26, "change_of_volume_Å3_per_solute_atom": 1.3}, "structure": {"cell": {"a": 11.904}, "sites": [["Ru", "4a", 0, 0, 0], ["Ru", "32f", 0.3765, 0.3765, 0.3765], ["Zn", "4b", 0.5, 0.5, 0.5], ["Zn", "24d", 0, 0.25, 0.25], ["Sb", "8c", 0.25, 0.25, 0.25], ["Sb", "24e", 0.2263, 0, 0]], "relaxed_in": "r²SCAN", "starting_structure": "a measured one from the Crystallography Open Database"}, "ground_state": {"method": "r²SCAN", "program": "dft", "energy_above_hull_meV_per_atom": 0, "magnetic_order": "none"}, "notes_on_the_results": {"notes": ["Its heat of solution on Zn1 is −0.81 eV, counted from Ge (space group Fd-3m), so dissolving it gives off heat. That is for the growth of the host that favours the solute most, with a chemical potential, counted from the element at 0 K, of −0.28 eV for Zn, in equilibrium with elemental Ru and solid RuSb₂ from the Materials Project. The heat would be −0.32 eV on Zn2, 0.12 eV on Sb1, 0.23 eV on Ru2, 0.38 eV on Sb2 and 1.89 eV on Ru1, in the growth that favours each. So those differences needn't be site preferences. The Ge prefers the site of Zn1 to that of Sb1 by 0.97 eV where the host is grown poorest in Zn, the site of Zn1 to that of Sb1 by 0.89 eV where it is poorest in Sb, and the site of Zn1 to that of Sb1 by 0.94 eV where it is poorest in Ru. At saturation the heat on Zn1 is −0.26 eV, with chemical potentials, counted from the elements at 0 K, of −0.54 eV for Ge and −0.28 eV for Zn, in equilibrium with elemental Ru, solid RuSb₂ from the Materials Project and solid Ru₂Ge₃ from the Materials Project. With little or no cost even then, it may dissolve far beyond the dilute limit, or form a compound that isn't listed.", "With the Ge on Zn1, relaxing moves the nearest atoms: 8 Ru by 0.01 Å inwards. The Ge stays on the site, and as nearest neighbours has 8 Ru at 2.53 Å. By the cell's stress and the host's bulk modulus, each atom of Ge would swell the crystal by 1.3 Å³, or 8% of a mean atom's volume. This state has no moments, and no run started with one on the solute.", "On Zn2 the Ge would change the volume by +1.1 Å³, and has 4 Ru at 2.48 Å and 6 Sb at 3.06 Å. On Sb1 it would change the volume by −6.0 Å³, and has 4 Ru at 2.55 Å and 6 Zn at 2.94 Å. On Ru2 it would change the volume by +7.4 Å³, and has 4 Zn at 2.55 to 2.71 Å, 3 Ru at 2.62 Å and 4 Sb at 2.89 to 2.96 Å. On Sb2 it would change the volume by −4.8 Å³, and has 5 Ru at 2.68 Å and 4 Zn at 2.88 Å.", "No site between the atoms was calculated. Each cell was relaxed again after the Ge had been pushed 0.3 Å off its place, so that no symmetry could hold it. That gained no more than 0.02 eV. A lower form may still have been missed. Zero-point motion and the entropy of vibrations are left out."]}, "run_times": {"this_property": ["Choice of a supercell: 2 s on 16 vCPUs (AMD EPYC).", "r²SCAN single point, 15 runs: from 12 s (24 atoms, 500 k-points) to 6.3 min (96 atoms, 3×3×3 k-mesh, spin-polarised) on 16 vCPUs, summing to 35 min.", "r²SCAN relaxation in a fixed cell, 18 runs (96 atoms, 3×3×3 k-mesh): from 36 s (5 steps) to 17 min (7 steps) on 16 vCPUs, summing to 53 min.", "Together these used 24 vCPU-hours.", "Its runs, timed or not, include those on the perfect crystal, but not any shared ones behind its elements' energies and its competing phases."]}}